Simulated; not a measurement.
{"formula": "LaAu2Zn3", "space_group": "P6/mmm", "property": "electric field gradients and quadrupole couplings", "method": {"name": "r²SCAN", "program": "dft", "known_error": "These runs use's own PAW data, which differ from the ground state's."}, "notes": ["The gradients are for atoms at rest. Vzz is the tensor's principal value of largest size. A coupling is the size of eQVzz/h, for the isotope's tabulated quadrupole moment Q (Stone, IAEA, INDC(NDS)-0833, 2021).", "Spin–orbit coupling is left out, which can move the gradients at and beside Au. In our tests it moved some heavy elements' by next to nothing, and Bi's in Bi₂Se₃ by over half."], "caution": "Some of these results are doubtful; see the notes after them.", "values": {"sites": {"La": {"Vzz_1e21_V_per_m2": 10.5, "asymmetry": 0.0, "isotope": "139La", "quadrupole_coupling_size_MHz": 52.5, "highest_NQR_line_MHz": 11.2}, "Au": {"Vzz_1e21_V_per_m2": -17.0, "asymmetry": 0.0, "Vzz_axis": "along c", "isotope": "197Au", "quadrupole_coupling_size_MHz": 225, "highest_NQR_line_MHz": 113}, "Zn": {"Vzz_1e21_V_per_m2": -3.65, "asymmetry": 0.64, "isotope": "67Zn", "quadrupole_coupling_size_MHz": 10.8, "highest_NQR_line_MHz": 3.02}}}, "structure": {"cell": {"a": 5.478, "c": 4.424}, "sites": [["La", "1a", 0, 0, 0], ["Au", "2c", "1/3", "2/3", 0], ["Zn", "3g", 0.5, 0, 0.5]], "relaxed_in": "r²SCAN", "starting_structure": "a calculated one from the Open Quantum Materials Database"}, "ground_state": {"method": "r²SCAN", "program": "dft", "energy_above_hull_meV_per_atom": 5, "magnetic_order": "none"}, "notes_on_the_results": {"notes": ["By Löwdin's projections in the DFT code, Au's d orbitals hold 9.69 electrons, and dxy + dx²−y² − (dxz + dyz)/2 − dz² is −0.01, with z along the axis of Vzz. These counts move charge from anions to cations, so they compare only between sites with like neighbours, and to about 0.03 electron. A positive imbalance makes Vzz more positive, but uneven p orbitals, which aren't counted, often outweigh it.", "The gradient at Au is less sure than the known error says. Those of linear gold(I) were 11 to 38% too small, and those of square-planar gold(III) up to 1.9 mm/s off, most of all where the measured one is near zero.", "At La and Zn, a coarser mesh of k-points may change the gradient by up to a quarter, or by 0.04 × 10²¹ V/m² where it is small."]}, "run_times": {"this_property": ["r²SCAN single point with electric field gradients (6 atoms, 4,275 k-points): 59 s on 4 vCPUs (Intel Xeon).", "r²SCAN single point with electric field gradients on a coarser k-mesh as a check (6 atoms, 2,160 k-points): 12 s on 4 vCPUs (Intel Xeon).", "r²SCAN single point (6 atoms, 891 k-points): 14 s on 4 vCPUs (AMD EPYC).", "Together these used 5.7 vCPU-minutes."]}}